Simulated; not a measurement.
{"material": "amorphous Nd₀.₆Sc₀.₄O₁.₂₉N₀.₁₄ on monolayer WSe₂", "family": "amorphous insulators on monolayer channels", "design": {"channel": "WSe2", "host": "Nd", "guest": "Sc", "share": 0.4, "nitrogen": 0.1}, "what": "one periodic stack of amorphous Nd₀.₆Sc₀.₄O₁.₂₉N₀.₁₄ and monolayer WSe₂, with two interfaces", "formula": "Nd30Sc20W12H8N8O67Se24", "method": "A stack is periodic, with one perfect trigonal prismatic sheet of 12 formula units between the two faces of a film of the insulator. The film was melted and quenched alone by the learned potential PET-MAD, with every mass set to 25 u, and four hydrogens on each face, which extra anions balance (two H₂O in an oxide). Restraints kept it within 21 Å, the anions apart, and each hydrogen on an anion near its face. That potential, with D3's dispersion, laid the sheet on the film and set the stack's height. Then r²SCAN+rVV10 relaxed its atoms for up to about eight steps at Γ, and r²SCAN at one other k-point lined up the sheet and the film's middle by the potentials at their atoms. The insulator's edges are medians over 6 cells of the glass alone, which PET-MAD quenched and r²SCAN relaxed. They are from PBE0 with 1/ε∞ of exact exchange, in one snapshot of PET-MAD's zero-point and 300 K vibrations. The sheet is cut from the 2H crystal, as r²SCAN+rVV10 relaxes that. Its edges are the free sheet's in HSE06, each moved as spin–orbit coupling moves r²SCAN's. The code is our DFT code, but for the crystal, the spin–orbit shifts and the glass's ε∞, which are VASP's.", "check_against_measurements": {"summary": "This method failed its check, against 20 barriers for holes by photoemission on MoS₂ and WS₂ of one or more layers. A change of insulator was 1.31 eV off (root mean square), where 0.5 was allowed and predicting no change gives 1.28. The values were 1.0 eV off, and the worst, one each of TiO₂ and ZnO, 2.5 eV. Three changes of channel on silica were 0.95 eV off, against 0.57. Six conduction edges by internal photoemission were from 0.4 eV too low to 1.4 eV too high. These figures are from before hydrogen was tethered to the anions in the melt. The channel's gap, which the barrier for electrons subtracts, is unchecked, as are the density, the permittivity and the bonds.", "properties": {}}, "known_limit": "Where our DFT code holds a lanthanide's 4f shell in the core, it uses pslibrary's PAW files with an added f projector. That projector was set by agreement with VASP, so a repeat in VASP isn't wholly independent.", "caveats": ["The barriers rest on the dipoles of the film's faces, which the potential and the assumed amount of hydrogen set, and the standard errors leave that out. The potential feels no long-range field, and nothing keeps a film unpolarised. So a stack's barriers are for the film's middle, between faces whose own can differ by 2 eV. An insulator that is grown on a sheet may meet it quite differently, and its screening of the sheet's gap isn't included.", "A stack has a gap if r²SCAN gives it over 0.3 eV at its one k-point. The others are averaged in, and the mean is unsound if they are the majority.", "The learned potential treated Nd as La. DFT has Nd with its 4f shell in the core, so the edges leave out any 4f levels.", "By our own rule, a cell is partly crystallised if its cations' strongest Bragg peak is over half a perfect crystal's. Glassy ones have 0.15 to 0.4 of it, and some lie between.", "The hybrid's gaps of these glasses can miss those of real films by about 2 eV either way. Silica's is 9.9 eV against a measured 8.9 (Afanas'ev and Stesmans, 2000).", "The quick quench leaves defects in some films, such as molecules of water, or silicon with under four anions."], "this_stack": {"electron_barrier_ev": 2.403, "hole_barrier_ev": 0.026, "r2scan_gap_at_one_k_point_ev": 0.545}, "mean_of_all_stacks": {"electron_barrier_ev": 2.595, "hole_barrier_ev": -0.166, "percent_with_a_gap": 86.667}, "partly_crystallised": false, "strongest_bragg_peak_of_the_cations": 0.272, "closest_pair_across_without_hydrogen": {"atoms": "Se–O", "angstrom": 2.91}, "hydrogens_on_no_anion": 0, "oxygens_with_two_or_more_hydrogens": 0, "quench_ps": 15.0, "structure_from_learned_potential": {"lattice_angstrom": [[11.424, 0.0, 0.0], [-5.712, 9.894, 0.0], [0.0, 0.0, 26.713]], "sites_fractional": [["W", 0.1465, 0.6554, 0.0433], ["Se", 0.8155, 0.3246, 0.9816], ["Se", 0.8145, 0.3236, 0.1054], ["W", 0.317, 0.9914, 0.0429], ["Se", 0.9808, 0.6558, 0.9812], ["Se", 0.9817, 0.6575, 0.1062], ["W", 0.1507, 0.1628, 0.0428], ["Se", 0.8124, 0.8242, 0.9829], ["Se", 0.815, 0.8241, 0.1061], ["W", 0.3149, 0.491, 0.0433], ["Se", 0.9818, 0.1578, 0.9812], ["Se", 0.9831, 0.1586, 0.1059], ["W", 0.4824, 0.8241, 0.0431], ["Se", 0.1482, 0.4904, 0.9807], ["Se", 0.1483, 0.4907, 0.1059], ["W", 0.4822, 0.3262, 0.0431], ["Se", 0.1485, 0.9916, 0.9823], ["Se", 0.1469, 0.9926, 0.1032], ["W", 0.6471, 0.6563, 0.044], ["Se", 0.3167, 0.3266, 0.9801], ["Se", 0.3162, 0.3256, 0.1059], ["W", 0.8154, 0.9923, 0.044], ["Se", 0.4818, 0.6571, 0.9811], ["Se", 0.481, 0.6575, 0.106], ["W", 0.6483, 0.1566, 0.0433], ["Se", 0.3137, 0.8227, 0.9807], ["Se", 0.3145, 0.8222, 0.1043], ["W", 0.8147, 0.4914, 0.0438], ["Se", 0.4827, 0.1589, 0.981], ["Se", 0.4826, 0.1587, 0.1051], ["W", 0.9795, 0.8212, 0.0434], ["Se", 0.6496, 0.492, 0.981], ["Se", 0.648, 0.4905, 0.1063], ["W", 0.9827, 0.3244, 0.0435], ["Se", 0.649, 0.9906, 0.9812], ["Se", 0.6479, 0.9907, 0.1062], ["Nd", 0.9266, 0.2628, 0.4337], ["O", 0.5162, 0.8206, 0.6742], ["Sc", 0.5512, 0.3031, 0.6482], ["Nd", 0.4678, 0.4859, 0.7159], ["Nd", 0.3457, 0.8515, 0.7874], ["N", 0.9161, 0.9347, 0.6259], ["O", 0.3629, 0.258, 0.6809], ["O", 0.1545, 0.1729, 0.2823], ["O", 0.2232, 0.5717, 0.4803], ["O", 0.5292, 0.4868, 0.6245], ["N", 0.2328, 0.7382, 0.2387], ["O", 0.2929, 0.3403, 0.7828], ["Nd", 0.6509, 0.7281, 0.6166], ["O", 0.8626, 0.4087, 0.3966], ["O", 0.2372, 0.8308, 0.4523], ["Sc", 0.9084, 0.0867, 0.5896], ["N", 0.1426, 0.7682, 0.8281], ["Sc", 0.06, 0.1702, 0.3461], ["Sc", 0.3107, 0.0747, 0.538], ["Sc", 0.4272, 0.6147, 0.5103], ["O", 0.692, 0.3068, 0.3097], ["Nd", 0.3795, 0.2469, 0.298], ["N", 0.5946, 0.0091, 0.7894], ["O", 0.383, 0.0165, 0.8532], ["O", 0.6154, 0.3078, 0.4804], ["O", 0.0803, 0.8498, 0.3545], ["Sc", 0.2745, 0.5728, 0.4085], ["O", 0.6324, 0.6582, 0.5132], ["O", 0.42, 0.7712, 0.3828], ["Sc", 0.316, 0.3407, 0.6147], ["Nd", 0.6177, 0.2558, 0.3964], ["Nd", 0.344, 0.1656, 0.7862], ["Nd", 0.8672, 0.62, 0.6944], ["O", 0.1475, 0.0443, 0.8333], ["O", 0.1354, 0.5952, 0.3671], ["Sc", 0.6745, 0.4579, 0.7955], ["O", 0.2696, 0.4556, 0.6623], ["O", 0.7955, 0.4074, 0.8525], ["O", 0.9051, 0.2152, 0.3405], ["O", 0.461, 0.1923, 0.2258], ["O", 0.8839, 0.3424, 0.2314], ["O", 0.4175, 0.6932, 0.5781], ["O", 0.0002, 0.8538, 0.7152], ["O", 0.915, 0.2865, 0.6026], ["Nd", 0.0319, 0.1911, 0.8064], ["O", 0.9324, 0.6627, 0.5158], ["Sc", 0.0363, 0.05, 0.4804], ["N", 0.653, 0.4098, 0.7146], ["O", 0.6748, 0.3524, 0.5841], ["Sc", 0.0818, 0.964, 0.2875], ["N", 0.1809, 0.9157, 0.5834], ["Nd", 0.2808, 0.7785, 0.5382], ["O", 0.4493, 0.7218, 0.8453], ["O", 0.8086, 0.644, 0.4113], ["O", 0.8514, 0.1532, 0.866], ["Nd", 0.1107, 0.3875, 0.5445], ["O", 0.8453, 0.9428, 0.7802], ["N", 0.6747, 0.0753, 0.4321], ["Sc", 0.9142, 0.86, 0.3844], ["O", 0.3054, 0.9904, 0.7334], ["O", 0.2782, 0.0052, 0.2862], ["Nd", 0.0113, 0.6236, 0.4345], ["Nd", 0.3011, 0.8333, 0.3256], ["O", 0.9505, 0.1567, 0.5124], ["Sc", 0.2155, 0.9867, 0.4154], ["O", 0.701, 0.73, 0.7002], ["O", 0.0594, 0.1349, 0.7181], ["Nd", 0.9071, 0.5008, 0.578], ["Nd", 0.5497, 0.4177, 0.5327], ["O", 0.3622, 0.6296, 0.7544], ["Nd", 0.7069, 0.9204, 0.484], ["O", 0.9761, 0.8145, 0.8919], ["Nd", 0.6138, 0.8135, 0.7697], ["O", 0.7178, 0.8173, 0.4049], ["Sc", 0.9733, 0.8323, 0.5786], ["O", 0.4846, 0.5065, 0.2992], ["O", 0.3394, 0.4249, 0.5423], ["O", 0.6977, 0.9928, 0.5735], ["O", 0.4768, 0.3506, 0.383], ["O", 0.1628, 0.3497, 0.3966], ["O", 0.8638, 0.6017, 0.7809], ["O", 0.5612, 0.9858, 0.2918], ["O", 0.0567, 0.5588, 0.7055], ["O", 0.1465, 0.4325, 0.8348], ["O", 0.4475, 0.0194, 0.5185], ["Nd", 0.6745, 0.1865, 0.533], ["Sc", 0.1911, 0.9175, 0.8773], ["Nd", 0.6249, 0.1342, 0.8616], ["O", 0.9261, 0.401, 0.5018], ["Nd", 0.5859, 0.5866, 0.3798], ["Nd", 0.961, 0.8271, 0.8035], ["Sc", 0.3374, 0.5168, 0.8161], ["O", 0.5621, 0.5488, 0.7982], ["O", 0.9536, 0.0631, 0.4158], ["O", 0.48, 0.8035, 0.4851], ["Nd", 0.2779, 0.9695, 0.2017], ["O", 0.8378, 0.654, 0.6098], ["Nd", 0.0281, 0.3064, 0.6816], ["O", 0.071, 0.9016, 0.2203], ["Nd", 0.2802, 0.6566, 0.6638], ["Nd", 0.9348, 0.4218, 0.3156], ["O", 0.4148, 0.5191, 0.4365], ["Nd", 0.1878, 0.0254, 0.6681], ["Nd", 0.7092, 0.9853, 0.3486], ["O", 0.4026, 0.0318, 0.3883], ["O", 0.1363, 0.5871, 0.5896], ["O", 0.5741, 0.1367, 0.6564], ["Sc", 0.4457, 0.921, 0.4373], ["Sc", 0.6233, 0.9975, 0.6425], ["O", 0.2164, 0.1425, 0.373], ["Sc", 0.8235, 0.7226, 0.4817], ["O", 0.3989, 0.2281, 0.5842], ["O", 0.1157, 0.2216, 0.6044], ["O", 0.8863, 0.8954, 0.5241], ["N", 0.2438, 0.1385, 0.4755], ["Nd", 0.0203, 0.5214, 0.8003], ["O", 0.0144, 0.8759, 0.448], ["O", 0.9146, 0.9619, 0.3223], ["O", 0.9235, 0.2944, 0.7598], ["Sc", 0.3033, 0.2973, 0.4229], ["Sc", 0.8888, 0.9546, 0.7017], ["O", 0.5746, 0.2545, 0.8036], ["O", 0.795, 0.0728, 0.6799], ["Nd", 0.6912, 0.1959, 0.7366], ["Nd", 0.6424, 0.1757, 0.2414], ["H", 0.9412, 0.352, 0.2035], ["H", 0.1376, 0.6868, 0.224], ["H", 0.2821, 0.693, 0.2234], ["H", 0.483, 0.5525, 0.2692], ["H", 0.8956, 0.1992, 0.8965], ["H", 0.9332, 0.8504, 0.913], ["H", 0.8258, 0.4593, 0.883], ["H", 0.4757, 0.7445, 0.8797]]}, "structure_after_r2scan": {"lattice_angstrom": [[11.424, 0.0, 0.0], [-5.712, 9.894, 0.0], [0.0, 0.0, 26.713]], "sites_fractional": [["W", 0.1778, 0.7039, 0.0412], ["Se", 0.8479, 0.3734, 0.9782], ["Se", 0.8466, 0.372, 0.1031], ["W", 0.3484, 0.0408, 0.0401], ["Se", 0.0134, 0.7054, 0.9783], ["Se", 0.0128, 0.7052, 0.1044], ["W", 0.1807, 0.2078, 0.0407], ["Se", 0.8462, 0.8728, 0.9795], ["Se", 0.8471, 0.8729, 0.1041], ["W", 0.3467, 0.5398, 0.0408], ["Se", 0.0138, 0.2061, 0.9781], ["Se", 0.0143, 0.2067, 0.1037], ["W", 0.5143, 0.8729, 0.0407], ["Se", 0.1798, 0.5394, 0.9779], ["Se", 0.1799, 0.5385, 0.1037], ["W", 0.5139, 0.3726, 0.0405], ["Se", 0.1791, 0.0386, 0.9787], ["Se", 0.1803, 0.0404, 0.1025], ["W", 0.6801, 0.7061, 0.0414], ["Se", 0.3472, 0.3736, 0.978], ["Se", 0.3478, 0.3734, 0.1032], ["W", 0.8475, 0.0404, 0.0412], ["Se", 0.5142, 0.7061, 0.9784], ["Se", 0.5132, 0.7062, 0.1035], ["W", 0.6797, 0.2058, 0.0402], ["Se", 0.345, 0.8708, 0.9782], ["Se", 0.3472, 0.8727, 0.1023], ["W", 0.8476, 0.5398, 0.0411], ["Se", 0.514, 0.2065, 0.9771], ["Se", 0.5144, 0.2065, 0.103], ["W", 0.0126, 0.8706, 0.0413], ["Se", 0.6812, 0.5405, 0.9783], ["Se", 0.6799, 0.5387, 0.1035], ["W", 0.0141, 0.3724, 0.0408], ["Se", 0.6805, 0.0389, 0.9779], ["Se", 0.68, 0.0402, 0.1034], ["Nd", 0.9095, 0.2454, 0.4393], ["O", 0.5186, 0.7934, 0.6745], ["Sc", 0.5397, 0.2821, 0.6493], ["Nd", 0.459, 0.468, 0.7139], ["Nd", 0.3425, 0.8406, 0.7843], ["N", 0.9121, 0.9216, 0.6257], ["O", 0.3521, 0.2379, 0.6831], ["O", 0.1453, 0.1647, 0.2864], ["O", 0.202, 0.5518, 0.4833], ["O", 0.5171, 0.4732, 0.6255], ["N", 0.2782, 0.7671, 0.2379], ["O", 0.2909, 0.3294, 0.7797], ["Nd", 0.6443, 0.7112, 0.617], ["O", 0.8551, 0.4003, 0.4036], ["O", 0.2235, 0.815, 0.4516], ["Sc", 0.895, 0.0757, 0.5943], ["N", 0.1356, 0.755, 0.8266], ["Sc", 0.0463, 0.1595, 0.35], ["Sc", 0.304, 0.0592, 0.5384], ["Sc", 0.4114, 0.5966, 0.5129], ["O", 0.6757, 0.2997, 0.3188], ["Nd", 0.3666, 0.2341, 0.3055], ["N", 0.5897, 0.9899, 0.7822], ["O", 0.3855, 0.0005, 0.8524], ["O", 0.5876, 0.2861, 0.4863], ["O", 0.0643, 0.8308, 0.3581], ["Sc", 0.257, 0.5614, 0.4112], ["O", 0.6148, 0.6366, 0.5164], ["O", 0.4098, 0.7588, 0.3866], ["Sc", 0.3021, 0.3232, 0.6155], ["Nd", 0.6074, 0.2467, 0.4046], ["Nd", 0.3426, 0.1542, 0.7777], ["Nd", 0.85, 0.6101, 0.6933], ["O", 0.1498, 0.0355, 0.8251], ["O", 0.1251, 0.5866, 0.363], ["Sc", 0.6664, 0.443, 0.7922], ["O", 0.2613, 0.4394, 0.6643], ["O", 0.7986, 0.3793, 0.8456], ["O", 0.8858, 0.1984, 0.3456], ["O", 0.4509, 0.1808, 0.2299], ["O", 0.8584, 0.3173, 0.2384], ["O", 0.4014, 0.6797, 0.5806], ["O", 0.994, 0.8396, 0.7143], ["O", 0.906, 0.2775, 0.6067], ["Nd", 0.0298, 0.179, 0.8011], ["O", 0.9188, 0.6355, 0.5106], ["Sc", 0.0198, 0.0302, 0.4829], ["N", 0.6422, 0.3944, 0.7142], ["O", 0.6685, 0.3415, 0.5879], ["Sc", 0.0706, 0.9542, 0.2909], ["N", 0.1705, 0.8977, 0.5829], ["Nd", 0.2602, 0.7554, 0.5371], ["O", 0.4483, 0.7087, 0.8415], ["O", 0.7893, 0.6312, 0.4091], ["O", 0.8556, 0.1363, 0.8655], ["Nd", 0.0934, 0.3684, 0.5476], ["O", 0.8387, 0.9229, 0.7793], ["N", 0.6663, 0.065, 0.4378], ["Sc", 0.895, 0.8475, 0.3866], ["O", 0.2961, 0.9705, 0.7294], ["O", 0.2675, 0.9967, 0.2917], ["Nd", 0.0039, 0.6384, 0.4249], ["Nd", 0.305, 0.8297, 0.3296], ["O", 0.942, 0.1394, 0.516], ["Sc", 0.2049, 0.9771, 0.4169], ["O", 0.6964, 0.7046, 0.6997], ["O", 0.0528, 0.1218, 0.7167], ["Nd", 0.8973, 0.489, 0.5763], ["Nd", 0.5403, 0.4062, 0.5394], ["O", 0.3477, 0.6241, 0.7522], ["Nd", 0.6903, 0.9032, 0.4893], ["O", 0.9808, 0.8451, 0.8915], ["Nd", 0.6079, 0.79, 0.7664], ["O", 0.7011, 0.8036, 0.4095], ["Sc", 0.9623, 0.8169, 0.5781], ["O", 0.4656, 0.4879, 0.3043], ["O", 0.324, 0.4053, 0.5436], ["O", 0.6852, 0.9779, 0.5742], ["O", 0.4649, 0.3369, 0.3874], ["O", 0.1434, 0.3341, 0.4009], ["O", 0.8559, 0.5883, 0.7799], ["O", 0.5455, 0.9694, 0.3005], ["O", 0.0468, 0.5389, 0.7032], ["O", 0.1359, 0.4155, 0.8302], ["O", 0.433, 0.9962, 0.5182], ["Nd", 0.6649, 0.1753, 0.538], ["Sc", 0.192, 0.9136, 0.8711], ["Nd", 0.6235, 0.1132, 0.8519], ["O", 0.8853, 0.3507, 0.5102], ["Nd", 0.5664, 0.5727, 0.3824], ["Nd", 0.9605, 0.8131, 0.8001], ["Sc", 0.3273, 0.505, 0.8115], ["O", 0.5566, 0.5408, 0.794], ["O", 0.9381, 0.0469, 0.4183], ["O", 0.4631, 0.7835, 0.4874], ["Nd", 0.2731, 0.9684, 0.2082], ["O", 0.8234, 0.6379, 0.6076], ["Nd", 0.0231, 0.3009, 0.6804], ["O", 0.0626, 0.8966, 0.2227], ["Nd", 0.2775, 0.6398, 0.6612], ["Nd", 0.9171, 0.4019, 0.3235], ["O", 0.3972, 0.5068, 0.4379], ["Nd", 0.1746, 0.0079, 0.6662], ["Nd", 0.6984, 0.974, 0.3578], ["O", 0.3967, 0.0256, 0.392], ["O", 0.1231, 0.5665, 0.5898], ["O", 0.5676, 0.1188, 0.6565], ["Sc", 0.4362, 0.9134, 0.443], ["Sc", 0.6095, 0.9735, 0.6433], ["O", 0.2046, 0.1315, 0.3757], ["Sc", 0.8054, 0.6995, 0.4823], ["O", 0.3876, 0.2107, 0.5867], ["O", 0.1027, 0.2109, 0.6075], ["O", 0.8647, 0.8694, 0.524], ["N", 0.2276, 0.1185, 0.4769], ["Nd", 0.0142, 0.5072, 0.7923], ["O", 0.9982, 0.8565, 0.4491], ["O", 0.9016, 0.9517, 0.3254], ["O", 0.9145, 0.2773, 0.7567], ["Sc", 0.2896, 0.2853, 0.4273], ["Sc", 0.8847, 0.9441, 0.7021], ["O", 0.5686, 0.237, 0.7996], ["O", 0.7902, 0.057, 0.675], ["Nd", 0.6886, 0.1841, 0.7328], ["Nd", 0.6268, 0.1631, 0.2557], ["H", 0.918, 0.3121, 0.2143], ["H", 0.1932, 0.6802, 0.2276], ["H", 0.3567, 0.7515, 0.2295], ["H", 0.464, 0.5331, 0.2743], ["H", 0.9039, 0.2229, 0.8822], ["H", 0.9616, 0.9179, 0.8953], ["H", 0.832, 0.4295, 0.8764], ["H", 0.4795, 0.7318, 0.8754]]}, "definitions": "The barrier for holes is the channel's valence edge less the insulator's, and that for electrons is the insulator's conduction edge less the channel's. By our own rule, the glass's valence edge passes over one filled level for every 20 anions, which in oxides usually puts it 0.2 to 0.7 eV under the highest, and with nitrogen can put it further. Its conduction edge passes over up to as many empty levels that are spread over fewer than ten atoms.", "run_times": ["r²SCAN and HSE06 on the channel in our DFT code, 2 runs (3 to 12 atoms): 24 to 45 s each on 16 vCPUs (AMD EPYC, Intel Xeon).", "melt, quench and vibrations of the glass with PET-MAD, 6 runs (97 atoms): 1,267 to 1,972 s each on 4 vCPUs (AMD EPYC, Intel Xeon).", "r²SCAN relaxation of the glass in our DFT code, 6 runs (97 atoms): 132 to 431 s each on 16 vCPUs (AMD EPYC, Intel Xeon).", "levels of the glass in our DFT code, once with HSE06 and twice with dielectric-dependent PBE0, 6 runs (97 atoms): 214 to 606 s each on 16 vCPUs (AMD EPYC, Intel Xeon).", "melt and quench of the film with PET-MAD, 16 runs (133 atoms): 885 to 2,456 s each on 4 vCPUs (AMD EPYC, Intel Xeon).", "relaxation of the sheet on the film with PET-MAD and D3, 16 runs (169 atoms): 259 to 741 s each on 4 vCPUs (AMD EPYC, Intel Xeon).", "r²SCAN+rVV10 relaxation of the stack in our DFT code, 15 runs (169 atoms): 97 to 375 s each on 16 vCPUs (AMD EPYC, Intel Xeon).", "r²SCAN+rVV10 relaxation of the stack in our DFT code, with no result as it stopped with an error, 2 runs: 35 to 36 s each on 16 vCPUs (AMD EPYC)."]}